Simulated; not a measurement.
{"formula": "Hf3TiC4", "space_group": "Pm-3m", "property": "band gap", "method": {"name": "HSE06, without phonons or spin–orbit coupling", "program": "dft", "known_error": "In our tests HSE06 closed several narrow gaps, of up to 0.3 eV, and an optical one of 0.75 eV. A zero can also be false where the real crystal has a lower symmetry."}, "structure": {"cell": {"a": 4.575}, "sites": [["Hf", "3c", 0, 0.5, 0.5], ["Ti", "1a", 0, 0, 0], ["C", "1b", 0.5, 0.5, 0.5], ["C", "3d", 0.5, 0, 0]], "relaxed_in": "r²SCAN", "starting_structure": "a calculated one from the Alexandria database"}, "values": {"band_gap_eV": 0.0}, "ground_state": {"method": "r²SCAN", "program": "dft", "energy_above_hull_meV_per_atom": 47, "band_gap_eV": 0.0, "band_gap_with_spin_orbit_eV": 0.0, "magnetic_order": "none"}, "run_times": {"this_property": ["HSE06 single point with band energies (8 atoms, 256 k-points, bands at 4 k-points): 74 s on 16 vCPUs (Intel Xeon)."]}}